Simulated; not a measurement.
{"formula": "KAl3(SO4)2(OH)6", "space_group": "R-3m", "property": "the elastic constants, and the bulk, shear and Young's moduli", "method": {"name": "small strains, starting from the crystal as relaxed in PBE", "program": "our DFT code", "run_in": "PBE", "as_run": ["Our DFT code strained the relaxed crystal, in PBE."], "by_quantity": ["bulk modulus: PBE, Hill's mean"], "in_general": "The cell is strained slightly along each independent direction, its atoms are relaxed, and the elastic constants are read from the stresses, in the ground state's own method and magnetic order. The moduli are Hill's means for a dense polycrystal at 0 K. They say how a perfect crystal gives at first, and nothing of when it yields or breaks. Our DFT code, VASP or ABINIT gives the forces and stresses, and our own scripts fit the constants to them. Outside our DFT code they also relax the atoms, and they correct VASP's stress for its cutoff."}, "notes": ["Our DFT code strained the relaxed crystal, in PBE."], "caution": "Some of these results are doubtful; see the notes after them.", "values": {"bulk_modulus_in_GPa": 50, "shear_modulus_in_GPa": 42, "Young's_modulus_in_GPa": 99}, "structure": {"cell": {"a": 7.074, "c": 17.734}, "sites": [["K", "3a", 0, 0, 0], ["Al", "9d", 0.5, 0, 0.5], ["H", "18h", 0.1382, 0.8618, 0.5542], ["S", "6c", 0, 0, 0.301], ["O", "6c", 0, 0, 0.3839], ["O", "18h", 0.1152, 0.8848, 0.7281], ["O", "18h", 0.1261, 0.8739, 0.1402]], "relaxed_in": "PBE", "starting_structure": "a measured one from the Crystallography Open Database"}, "notes_on_the_results": {"notes": ["Elastic constants in GPa (atoms relaxed under strains of about 1%, x along a and y in the plane of a and b): C₁₁ = 162, C₁₂ = 39.6, C₁₃ = 16.9, C₃₃ = 53.9, C₄₄ = 32.7, C₁₄ = 1.1.", "A polycrystal, by Hill's mean: bulk modulus 50.5 GPa, shear modulus 42.4 GPa, Young's modulus 99.4 GPa, Poisson's ratio 0.17. The crystal is so anisotropic that the mean is only a rough guide, since Reuss's and Voigt's bounds put the bulk modulus between 42.6 and 58.4 GPa."]}, "run_times": {"this_calculation": ["Our DFT code, PBE relaxation in a fixed cell for the elastic constants, 4 runs (26 atoms, 4×4×4 k-mesh): from 10 s to 16 s (both of those: 6 steps) on 16 vCPUs (AMD EPYC), summing to 53 s.", "Our DFT code, PBE relaxation in a fixed cell for the elastic constants (26 atoms, 4×4×4 k-mesh, 1 step): 7 s on 4 vCPUs (AMD EPYC).", "Together these used 15 vCPU-minutes."]}}